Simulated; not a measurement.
{"formula": "TiNi4Ge", "space_group": "C2/m", "property": "plasma frequency and Fermi velocity", "method": {"name": "r²SCAN", "program": "The DFT code and BoltzTraP2 26.3.1", "known_error": "In our tests on 28 metals, its plasma frequencies missed the measured ones by 13% in the median and were mostly too high, most of all in the magnets Fe and FeSn, at 1.7 and 2.6 times the measured."}, "notes": ["BoltzTraP2 interpolated the bands from 2114 irreducible k-points. The sums over the Fermi surface are at 300 K, without spin–orbit coupling. The plasma frequency is Drude's, unscreened. All electrons are taken to have one mean free path λ, which isn't calculated. Correlations that make electrons heavier are left out."], "values": {"plasma_frequency_eV": 3.75, "rms_fermi_velocity_1e5_m_per_s": 3.39, "resistivity_times_mean_free_path_1e-16_ohm_m2": 12.8, "lowest_plasma_frequency_eV": 3.27, "highest_plasma_frequency_eV": 4.48, "resistivity_times_mean_free_path_along_best_axis_1e-16_ohm_m2": 9.0, "resistivity_times_mean_free_path_along_worst_axis_1e-16_ohm_m2": 17.0}, "structure": {"cell": {"a": 4.279, "b": 7.856, "c": 4.278, "beta": 103.67}, "sites": [["Ti", "2a", 0, 0, 0], ["Ni", "4g", 0, 0.3353, 0], ["Ni", "4h", 0, 0.1669, 0.5], ["Ge", "2d", 0, 0.5, 0.5]], "relaxed_in": "r²SCAN", "starting_structure": "a calculated one from the Alexandria database"}, "ground_state": {"method": "r²SCAN", "program": "dft", "energy_above_hull_meV_per_atom": 95, "magnetic_order": "none"}, "notes_on_the_results": {"notes": ["The plasma frequency is 4.48 eV at 11° from [10−1], 3.36 at 11° from [101] and 3.27 along b, with a root mean square of 3.75. On their own k-mesh, these sums have 0.54 states per eV and atom at the Fermi level.", "The resistivity times λ is 9.00 × 10⁻¹⁶ Ω m² at 11° from [10−1], 15.7 at 11° from [101] and 17.0 along b, with a harmonic mean of 12.8."]}, "run_times": {"this_property": ["r²SCAN single point with band energies, 3 runs (6 atoms, 648 k-points): from 25 s to 49 s (both of those: bands at 320 k-points) on 4 vCPUs (Intel Xeon), summing to 1.9 min.", "r²SCAN single point with band energies, 3 runs (6 atoms, 648 k-points): from 7 s (bands at 831 k-points) to 10 s (bands at 1,057 k-points) on 16 vCPUs (AMD EPYC), summing to 25 s.", "BoltzTraP2, band interpolation and Boltzmann transport, 3 runs (6 atoms, 4 bands): from 3 s (286 irreducible k-points) to 27 s (2,114 irreducible k-points) on 4 vCPUs (AMD EPYC), summing to 36 s.", "Together these used 17 vCPU-minutes."]}}